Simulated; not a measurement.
{"formula": "SrSeO4", "space_group": "P2_1/c", "property": "relaxed structure and ground state", "method": {"name": "revPBE", "program": "dft", "in_general": "The crystal is relaxed with density functional theory in a plane-wave PAW code, using revPBE, a GGA functional, with spin. DFT starts from a learned potential's guess (PET-MAD or PET-OMat) where that lies near the starting structure, and from the starting structure too where the guess goes far. A few collinear magnetic orders are tried wherever a moment survives, and the relaxation keeps the starting symmetry unless such an order lowers it. All this is at 0 K, for perfectly ordered crystals, without zero-point energy, spin–orbit coupling, a Hubbard U or long-range dispersion forces."}, "values": {"volume_Å3_per_atom": 15.98, "density_g_per_cm3": 3.99, "formation_energy_eV_per_atom": -1.544, "band_gap_eV": 3.66, "least_direct_gap_eV": 3.66, "magnetic_order": "none"}, "structure": {"cell": {"a": 7.047, "b": 7.591, "c": 8.882, "beta": 126.2}, "sites": [["Sr", "4e", 0.1919, 0.1548, 0.2854], ["Se", "4e", 0.3038, 0.6615, 0.1936], ["O", "4e", 0.1166, 0.6671, 0.614], ["O", "4e", 0.184, 0.5061, 0.2465], ["O", "4e", 0.3331, 0.6018, 0.0269], ["O", "4e", 0.4219, 0.2115, 0.1271]], "relaxed_in": "revPBE", "starting_structure": "a measured one from the Crystallography Open Database", "before_relaxation": {"space_group": "P2_1/c", "cell": {"a": 6.874, "b": 7.34, "c": 8.656, "beta": 127.08}, "sites": [["Sr", "4e", 0.1779, 0.1577, 0.2792], ["Se", "4e", 0.3078, 0.6651, 0.1936], ["O", "4e", 0.1158, 0.6625, 0.6154], ["O", "4e", 0.1932, 0.5052, 0.2484], ["O", "4e", 0.3257, 0.6094, 0.0192], ["O", "4e", 0.412, 0.2167, 0.1248]]}}, "measured": ["Measured at an unlisted temperature: a = 6.874 Å, b = 7.340 Å, c = 8.656 Å and β = 127.08° (Effenberger and Pertlik, Zeitschrift für Kristallographie, 1986; COD 9014342). The relaxed volume is 10.0% larger. In the measured cell, the relaxed fractional coordinates put every atom within 0.08 Å of its measured place."], "notes_on_the_results": {"notes": ["Relaxed SrSeO₄: space group P2_1/c, 24 atoms in the primitive cell, 15.98 Å³ per atom, 3.99 g/cm³", "Neighbours: Sr has 9 O at 2.62 to 3.11 Å [1 more O at 3.56 Å]. Se has 4 O (3 at 1.67 and 1 at 1.68 Å) [SeO₄ tetrahedron, angles 103 to 114°]. O1 has 1 Se at 1.68 Å and 3 Sr (1 at 2.76, 1 at 2.87 and 1 at 3.11 Å). O2 has 1 Se at 1.67 Å and 2 Sr at 2.69 and 2.74 Å. O3 has 1 Se at 1.67 Å and 2 Sr at 2.62 and 2.75 Å. O4 has 1 Se at 1.67 Å and 2 Sr at 2.66 and 2.74 Å. The shortest Sr–Se distance is 3.45 Å.", "Formation energy: −1.544 eV per atom, from fcc Sr (space group Fm-3m, ferromagnetic in revPBE, unlike the real metal), trigonal Se (space group P3_121) and O₂ molecules.", "Magnetism: no moments survive from a start with parallel spins.", "Band gap (revPBE): 3.66 eV, direct, at Γ."]}, "run_times": {"this_calculation": ["The learned potential PET-MAD, first guess at the structure, which DFT may not use (24 atoms): 9 s on 4 vCPUs (Intel Xeon).", "revPBE single point (24 atoms, 36 k-points, spin-polarised): 20 s on 4 vCPUs (AMD EPYC).", "revPBE single point (24 atoms, 120 k-points): 6 s on 16 vCPUs (AMD EPYC).", "revPBE relaxation (24 atoms, 36 k-points, 7 steps): 14 s on 16 vCPUs (Intel Xeon).", "revPBE single point with band energies (24 atoms, 24 k-points, bands at 72 k-points): 10 s on 16 vCPUs (AMD EPYC).", "revPBE single point with band energies (24 atoms, 24 k-points, bands at 12 k-points): 10 s on 4 vCPUs (AMD EPYC).", "Together these used 11 vCPU-minutes."]}}